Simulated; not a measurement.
{"material": "amorphous Al₀.₈Sc₀.₂O₁.₅ on Si", "family": "amorphous insulators on silicon, germanium and other cubic channels", "design": {"channel": "Si", "host": "Al", "guest": "Sc", "share": 0.2, "nitrogen": 0}, "what": "one cell of amorphous Al₀.₈Sc₀.₂O₁.₅", "formula": "Al40Sc10O75", "method": "Quenched from the melt with the learned potential PET-MAD, which also gave the vibrations, and relaxed with its cell in r²SCAN (our DFT code). The gap with vibrations is from one snapshot, so its difference from the gap at rest is noisy. A gap is at Γ. It passes over one filled level for every 20 anions, and up to as many empty ones that are spread over fewer than ten atoms. The number of empty levels that are passed over is 1 in r²SCAN, 0 in HSE06, and in dielectric-dependent PBE0 0 at rest and 0 in the snapshot. So those four gaps may not all end on the same level. With no empty level passed over in each, and the same filled ones, the gaps would be 4.29, 5.57, 7.07 and 6.66 eV. Our DFT code is version 0.2.0, and VASP is version 6.6.1, in our patched build r10. PET-MAD gives forces in two ways, as the gradient of its energy and by a quicker direct prediction, which needn't agree with it. This cell was quenched with the gradient, and the glasses in the method's own check against measurements with the direct forces. The optical permittivity is from r²SCAN in VASP.", "check_against_measurements": {"summary": "This method failed its check, against internal photoemission from one group on 12 channels and photoemission from seven groups on silicon. Between channels, a change in the insulator's conduction edge over the channel's valence edge was 0.68 eV off (root mean square), where 0.5 was allowed and predicting no change gives 0.70. A change of insulator was 0.69 eV off for electrons, against 0.64, and 0.87 for holes, against 0.92. Without silica, both were about twice as far off as predicting no change. Against internal photoemission, the conduction edges of insulators other than silica lay 0.5 eV too low on silicon, on average, and 0.5 eV too high on germanium. Barriers for holes were 0.7 eV too high on average, and Al₂O₃'s and HfO₂'s on silicon 0.9 to 2.3 eV too high. Nine of the alloy channels weren't compared, SiGe among them. The channel's gap, which the barrier for electrons subtracts, is unchecked, as are the density, the permittivity and the bonds.", "properties": {}}, "caveats": ["By our own rule, a cell is partly crystallised if its cations' strongest Bragg peak is over half a perfect crystal's. Glassy ones have 0.15 to 0.4 of it, and some lie between.", "The hybrid's gaps of these glasses can miss those of real films by about 2 eV either way. Silica's is 9.9 eV against a measured 8.9 (Afanas'ev and Stesmans, 2000)."], "quench_ps": 13.8, "partly_crystallised": false, "density_g_cm3": 3.215, "optical_permittivity_zz": 3.079, "gap_ev": {"r2scan": 4.65, "hse06": 5.565, "dielectric_dependent_pbe0": 7.073, "dielectric_dependent_pbe0_with_vibrations": 6.665}, "cations": {"Al": {"anions_around": 4.575, "median_bond_angstrom": 1.809}, "Sc": {"anions_around": 6.0, "median_bond_angstrom": 2.133}}, "largest_force_left_ev_angstrom": 0.06, "structure_from_learned_potential": {"lattice_angstrom": [[11.232, 0.0, 0.0], [0.0, 11.232, 0.0], [0.0, 0.0, 11.232]], "sites_fractional": [["O", 0.4565, 0.4784, 0.3206], ["O", 0.8482, 0.6055, 0.3999], ["O", 0.2701, 0.4008, 0.4119], ["O", 0.5609, 0.3944, 0.8495], ["Al", 0.5649, 0.6262, 0.6039], ["O", 0.3118, 0.3462, 0.1821], ["Al", 0.0862, 0.4179, 0.6223], ["O", 0.0727, 0.5098, 0.4849], ["Al", 0.0628, 0.7488, 0.8815], ["O", 0.0972, 0.3256, 0.77], ["O", 0.961, 0.4058, 0.2945], ["O", 0.574, 0.7713, 0.6726], ["Al", 0.3286, 0.7882, 0.3008], ["O", 0.905, 0.8132, 0.2109], ["Al", 0.9768, 0.8701, 0.0803], ["O", 0.9021, 0.1905, 0.1888], ["Al", 0.6958, 0.3188, 0.4907], ["Al", 0.2171, 0.395, 0.0685], ["Al", 0.2606, 0.3478, 0.7855], ["Al", 0.2336, 0.8676, 0.5546], ["Sc", 0.4815, 0.8578, 0.0902], ["Sc", 0.3574, 0.1713, 0.193], ["Al", 0.9127, 0.7399, 0.3478], ["Al", 0.9289, 0.4702, 0.4258], ["O", 0.5274, 0.3248, 0.5124], ["Al", 0.2017, 0.09, 0.9], ["Sc", 0.026, 0.1306, 0.6352], ["O", 0.0634, 0.6784, 0.3051], ["Al", 0.2057, 0.2517, 0.4102], ["O", 0.898, 0.4206, 0.032], ["O", 0.1125, 0.2675, 0.5422], ["Al", 0.8154, 0.1266, 0.3351], ["O", 0.6035, 0.6656, 0.4555], ["O", 0.9841, 0.8888, 0.9188], ["Sc", 0.3004, 0.6254, 0.691], ["O", 0.9761, 0.8328, 0.4549], ["Al", 0.5474, 0.7351, 0.8565], ["Al", 0.5562, 0.3828, 0.6911], ["O", 0.896, 0.1898, 0.75], ["O", 0.46, 0.6181, 0.7912], ["O", 0.8956, 0.9753, 0.6909], ["O", 0.6905, 0.2937, 0.6575], ["Al", 0.3112, 0.8474, 0.8344], ["Al", 0.6511, 0.6492, 0.0816], ["O", 0.7163, 0.0429, 0.2412], ["O", 0.1105, 0.9693, 0.5667], ["O", 0.8278, 0.4083, 0.8243], ["O", 0.0629, 0.7351, 0.0472], ["O", 0.2885, 0.417, 0.9293], ["O", 0.6518, 0.9773, 0.6716], ["O", 0.0414, 0.7662, 0.7122], ["Al", 0.0741, 0.1498, 0.1413], ["Sc", 0.5047, 0.1341, 0.4466], ["O", 0.7344, 0.8194, 0.3475], ["O", 0.4522, 0.0859, 0.6249], ["O", 0.7141, 0.5958, 0.9547], ["O", 0.6636, 0.5728, 0.2119], ["O", 0.3434, 0.8743, 0.6742], ["O", 0.086, 0.3102, 0.0874], ["Sc", 0.718, 0.1276, 0.7401], ["O", 0.22, 0.4758, 0.6862], ["Al", 0.9694, 0.8637, 0.6093], ["Al", 0.8288, 0.1214, 0.0513], ["Sc", 0.5764, 0.3911, 0.2307], ["O", 0.6794, 0.8039, 0.1023], ["Al", 0.9484, 0.3512, 0.1585], ["O", 0.0782, 0.973, 0.1604], ["O", 0.969, 0.14, 0.9796], ["Al", 0.7219, 0.843, 0.707], ["O", 0.6605, 0.5095, 0.6495], ["O", 0.3707, 0.9869, 0.1641], ["O", 0.2395, 0.9409, 0.9369], ["O", 0.4706, 0.1887, 0.0544], ["O", 0.2834, 0.6356, 0.3365], ["O", 0.5084, 0.6748, 0.0146], ["O", 0.2082, 0.5347, 0.1449], ["Sc", 0.4592, 0.5059, 0.9405], ["O", 0.1401, 0.1615, 0.2917], ["Al", 0.3049, 0.4824, 0.2722], ["Al", 0.5023, 0.932, 0.6271], ["Al", 0.5851, 0.8105, 0.389], ["Al", 0.153, 0.6328, 0.4299], ["O", 0.2967, 0.1853, 0.8255], ["O", 0.2511, 0.8852, 0.398], ["O", 0.8371, 0.9618, 0.0788], ["Al", 0.803, 0.4213, 0.6709], ["Al", 0.7637, 0.8894, 0.2105], ["O", 0.5659, 0.1711, 0.8312], ["Al", 0.4185, 0.4316, 0.4683], ["O", 0.4299, 0.5489, 0.5728], ["O", 0.6905, 0.8161, 0.8603], ["Al", 0.4326, 0.177, 0.7481], ["O", 0.9459, 0.5075, 0.6614], ["O", 0.7817, 0.0436, 0.8924], ["O", 0.4028, 0.3277, 0.7027], ["Al", 0.2314, 0.9514, 0.0999], ["Al", 0.57, 0.2754, 0.9627], ["O", 0.7059, 0.1748, 0.4361], ["Al", 0.8437, 0.5244, 0.9299], ["O", 0.9474, 0.6304, 0.868], ["O", 0.6888, 0.4218, 0.3719], ["Sc", 0.9615, 0.3006, 0.8792], ["O", 0.342, 0.1707, 0.3971], ["O", 0.5205, 0.9277, 0.4702], ["Sc", 0.0741, 0.9804, 0.3741], ["O", 0.6992, 0.213, 0.0529], ["Al", 0.6976, 0.5781, 0.3617], ["O", 0.4818, 0.7944, 0.27], ["O", 0.2087, 0.1207, 0.057], ["O", 0.4527, 0.8553, 0.8935], ["Al", 0.5954, 0.1198, 0.1391], ["O", 0.9379, 0.0771, 0.4161], ["O", 0.0902, 0.0702, 0.7934], ["Al", 0.9415, 0.026, 0.8433], ["Al", 0.1452, 0.6774, 0.166], ["O", 0.5339, 0.1988, 0.2666], ["O", 0.2116, 0.7105, 0.5543], ["O", 0.2563, 0.7954, 0.1585], ["Al", 0.7135, 0.9201, 0.9757], ["O", 0.8294, 0.7501, 0.6448], ["O", 0.2221, 0.7194, 0.8399], ["O", 0.544, 0.4103, 0.0624], ["O", 0.592, 0.9906, 0.0477], ["O", 0.8477, 0.3728, 0.5233], ["Al", 0.9333, 0.6524, 0.7125]]}, "structure_after_r2scan": {"lattice_angstrom": [[11.326, -0.006, 0.125], [-0.006, 11.216, 0.095], [0.125, 0.095, 11.098]], "sites_fractional": [["O", 0.4585, 0.4725, 0.3175], ["O", 0.8494, 0.6073, 0.3992], ["O", 0.2707, 0.403, 0.4147], ["O", 0.557, 0.3996, 0.8488], ["Al", 0.5665, 0.6302, 0.6067], ["O", 0.3068, 0.3412, 0.1852], ["Al", 0.0842, 0.4174, 0.6281], ["O", 0.0718, 0.5108, 0.4885], ["Al", 0.0628, 0.7433, 0.8797], ["O", 0.095, 0.3326, 0.7794], ["O", 0.9713, 0.4162, 0.2944], ["O", 0.5764, 0.7771, 0.672], ["Al", 0.3275, 0.7887, 0.2969], ["O", 0.8995, 0.8022, 0.2093], ["Al", 0.9772, 0.8642, 0.0798], ["O", 0.9119, 0.1951, 0.2028], ["Al", 0.6955, 0.3172, 0.4909], ["Al", 0.2196, 0.3935, 0.0674], ["Al", 0.2587, 0.3485, 0.7856], ["Al", 0.2352, 0.8654, 0.5534], ["Sc", 0.4812, 0.8607, 0.0863], ["Sc", 0.3582, 0.1684, 0.1977], ["Al", 0.9291, 0.7328, 0.3451], ["Al", 0.9304, 0.4715, 0.4293], ["O", 0.5272, 0.3216, 0.508], ["Al", 0.191, 0.089, 0.8938], ["Sc", 0.0117, 0.1272, 0.6207], ["O", 0.0736, 0.6759, 0.3041], ["Al", 0.205, 0.2541, 0.4121], ["O", 0.8962, 0.4149, 0.0347], ["O", 0.1086, 0.2687, 0.5444], ["Al", 0.8229, 0.1266, 0.3456], ["O", 0.6021, 0.6684, 0.4534], ["O", 0.9859, 0.8839, 0.9165], ["Sc", 0.3017, 0.6242, 0.6912], ["O", 0.9781, 0.8336, 0.4497], ["Al", 0.5487, 0.7431, 0.8474], ["Al", 0.5523, 0.3887, 0.6895], ["O", 0.8897, 0.1911, 0.738], ["O", 0.462, 0.623, 0.788], ["O", 0.8892, 0.9615, 0.6924], ["O", 0.6839, 0.297, 0.6576], ["Al", 0.3103, 0.846, 0.8336], ["Al", 0.6506, 0.6518, 0.0789], ["O", 0.738, 0.0562, 0.2291], ["O", 0.1099, 0.9635, 0.5679], ["O", 0.8202, 0.4024, 0.8278], ["O", 0.0645, 0.7304, 0.047], ["O", 0.292, 0.4184, 0.9272], ["O", 0.6532, 0.9828, 0.6651], ["O", 0.0422, 0.7577, 0.7097], ["Al", 0.0743, 0.1509, 0.1427], ["Sc", 0.5009, 0.1348, 0.4514], ["O", 0.723, 0.8408, 0.351], ["O", 0.4515, 0.0845, 0.6326], ["O", 0.7153, 0.5939, 0.9542], ["O", 0.6648, 0.575, 0.2118], ["O", 0.3425, 0.8704, 0.672], ["O", 0.0888, 0.3102, 0.0883], ["Sc", 0.7113, 0.1306, 0.7417], ["O", 0.2207, 0.475, 0.6819], ["Al", 0.9721, 0.8572, 0.6071], ["Al", 0.8268, 0.1199, 0.0803], ["Sc", 0.5851, 0.3921, 0.2307], ["O", 0.6789, 0.8048, 0.1014], ["Al", 0.9546, 0.3544, 0.1619], ["O", 0.0757, 0.9679, 0.1646], ["O", 0.9595, 0.1382, 0.9878], ["Al", 0.7374, 0.8569, 0.7046], ["O", 0.6619, 0.5123, 0.648], ["O", 0.3665, 0.9874, 0.1589], ["O", 0.2334, 0.9404, 0.9313], ["O", 0.4717, 0.1934, 0.057], ["O", 0.2897, 0.6337, 0.333], ["O", 0.51, 0.6797, 0.0122], ["O", 0.218, 0.5347, 0.1401], ["Sc", 0.4583, 0.5119, 0.942], ["O", 0.1417, 0.1575, 0.2947], ["Al", 0.3099, 0.4798, 0.2695], ["Al", 0.5045, 0.9314, 0.63], ["Al", 0.5781, 0.8151, 0.3887], ["Al", 0.1612, 0.6256, 0.4297], ["O", 0.2898, 0.186, 0.8237], ["O", 0.2486, 0.8858, 0.3939], ["O", 0.8401, 0.9556, 0.0741], ["Al", 0.7992, 0.4189, 0.6722], ["Al", 0.7645, 0.8883, 0.2091], ["O", 0.5614, 0.1747, 0.8354], ["Al", 0.4191, 0.4293, 0.4691], ["O", 0.4363, 0.5441, 0.5755], ["O", 0.6909, 0.8198, 0.8573], ["Al", 0.4299, 0.1785, 0.7529], ["O", 0.9417, 0.5033, 0.6631], ["O", 0.779, 0.0395, 0.8848], ["O", 0.4027, 0.3287, 0.7021], ["Al", 0.229, 0.9523, 0.096], ["Al", 0.5698, 0.2822, 0.9629], ["O", 0.7068, 0.1727, 0.4386], ["Al", 0.8416, 0.5182, 0.9321], ["O", 0.9476, 0.6243, 0.8706], ["O", 0.6921, 0.424, 0.3727], ["Sc", 0.9533, 0.2924, 0.8778], ["O", 0.3389, 0.1719, 0.4015], ["O", 0.5098, 0.9299, 0.4705], ["Sc", 0.0805, 0.9823, 0.3745], ["O", 0.7013, 0.2179, 0.0542], ["Al", 0.6995, 0.5811, 0.3625], ["O", 0.4792, 0.7973, 0.2679], ["O", 0.203, 0.1172, 0.0533], ["O", 0.4512, 0.8602, 0.889], ["Al", 0.5947, 0.124, 0.1368], ["O", 0.9422, 0.0805, 0.4341], ["O", 0.078, 0.0755, 0.7908], ["Al", 0.9358, 0.0207, 0.8448], ["Al", 0.1524, 0.675, 0.161], ["O", 0.5335, 0.1901, 0.2697], ["O", 0.2172, 0.7076, 0.551], ["O", 0.2585, 0.7952, 0.1529], ["Al", 0.7153, 0.9203, 0.9747], ["O", 0.8308, 0.7466, 0.6434], ["O", 0.2223, 0.7169, 0.8403], ["O", 0.5416, 0.4154, 0.0646], ["O", 0.5951, 0.9932, 0.0516], ["O", 0.8466, 0.37, 0.5228], ["Al", 0.9299, 0.6481, 0.714]]}, "run_times": ["r²SCAN and HSE06 on the channel's crystal in our DFT code (8 atoms): 26 s on 16 vCPUs (Intel Xeon).", "melt and quench of the insulator on the channel with PET-MAD, 10 runs (239 atoms): 717 to 1,702 s each on 16 vCPUs (AMD EPYC, Intel Xeon).", "r²SCAN relaxation of the stack in our DFT code, 10 runs (239 atoms): 84 to 272 s each on 16 vCPUs (AMD EPYC, Intel Xeon).", "melt, quench and vibrations of the glass with PET-MAD, on its energy's gradient, 6 runs (125 atoms): 2,497 to 2,616 s each on 4 vCPUs (Intel Xeon).", "r²SCAN relaxation of the glass in our DFT code, 6 runs (125 atoms): 159 to 371 s each on 16 vCPUs (Intel Xeon).", "levels of the glass in our DFT code, once with HSE06 and twice with dielectric-dependent PBE0, 6 runs (125 atoms): 276 to 1,041 s each on 16 vCPUs (Intel Xeon)."]}